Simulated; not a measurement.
{"formula": "MnSnMoO6", "space_group": "P4_2nm", "property": "effective masses", "method": {"name": "r²SCAN+U without spin–orbit coupling or phonons, as the bare bands' conductivity masses, averaged over each edge's carriers at 300 K", "program": "The DFT code and BoltzTraP2 26.3.1"}, "notes": ["A carrier's mass is the harmonic mean over directions.", "The distance to the next band is the least at one k-point, among the states within 0.1 eV of the edge.", "A density-of-states mass is that of one band with both spins which would hold as many carriers.", "Spin–orbit coupling on its heavy atoms can change the masses markedly.", "The moments are held in their order, which a real crystal may have lost at 300 K. Another order, even of nearly the same energy, can halve or double a heavy mass.", "These masses can depend strongly on the U, and with the same U two codes differed by a quarter in one of our tests. Real carriers in such a crystal may hop as small polarons, which are left out.", "Coordinates of k are in the reciprocal axes of the conventional cell.", "The remaining notes are on the crystal's structure and ground state.", "The gap in r²SCAN+U may be too narrow, but a U on Mo or W can also open a gap in a crystal that is really a metal.", "r²SCAN+U can choose the wrong magnetic order, or give one to a crystal that really has none."], "caution": "Some of these results are doubtful; see the notes after them.", "values": {"electron_mass_mₑ": 1.5, "electron_masses_by_direction_mₑ": {"in the ab plane": 1.6, "along c": 1.3}, "electron_density_of_states_mass_mₑ": 0.87, "effective_density_of_conduction_states_at_300_K_per_cm3": 2e+19, "conduction_bottom_at": "Γ", "distance_to_the_next_conduction_band_of_its_spin_eV": 0.39, "distance_to_the_conduction_bottom_of_the_other_spin_eV": 1.28, "hole_mass_mₑ": 7.4, "hole_masses_by_direction_mₑ": {"in the ab plane": 7.2, "along c": 8.0}, "hole_density_of_states_mass_mₑ": 7.7, "effective_density_of_valence_states_at_300_K_per_cm3": 5.3e+20, "valence_top_at": "near k = (0.5, 0.23, 0.5)", "distance_to_the_next_valence_band_of_its_spin_eV": 0.0, "distance_to_the_valence_top_of_the_other_spin_eV": 0.92}, "structure": {"cell": {"a": 4.595, "c": 9.543}, "sites": [["Mn", "2a", 0, 0, 0], ["Sn", "2a", 0, 0, 0.3335], ["Mo", "2a", 0, 0, 0.6673], ["O", "4c", 0.1909, 0.1909, 0.8275], ["O", "4c", 0.2012, 0.2012, 0.5035], ["O", "4c", 0.2068, 0.2068, 0.1668]], "relaxed_in": "r²SCAN+U (U = 1.7 eV on Mn and 2.7 eV on Mo)", "starting_structure": "a calculated one from the Alexandria database"}, "ground_state": {"method": "r²SCAN+U", "program": "dft", "energy_above_hull_meV_per_atom": 69, "magnetic_order": "ferromagnetic"}, "notes_on_the_results": {"notes": ["HSE06 puts the valence top at A, so the holes' masses may differ from these.", "The gap of these bands, 0.81 eV, is well under HSE06's, 1.67, but HSE06 can overstate the gaps of such compounds, so either may be the nearer."], "on_the_method": {"known_error": "We have no test on magnets or on bands as narrow as its holes', whose masses depend strongly on the functional and the U, and whose real carriers often hop as small polarons."}}, "run_times": {"this_property": ["r²SCAN+U single point with band energies, 5 runs (18 atoms, 200 k-points, spin-polarised): from 20 s (bands at 40 k-points) to 77 s (bands at 320 k-points) on 16 vCPUs (AMD EPYC), summing to 4.9 min.", "r²SCAN+U single point with band energies (18 atoms, 200 k-points, bands at 1 k-point, spin-polarised): 44 s on 4 vCPUs (AMD EPYC).", "BoltzTraP2, band interpolation and Boltzmann transport (18 atoms, 5 bands, 356 irreducible k-points): 6 s on 4 vCPUs (AMD EPYC).", "Together these used 81 vCPU-minutes."]}}